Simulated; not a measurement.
{"material": "amorphous Co₂₅Cu₁₈.₈Nb₁₈.₈Ti₁₈.₈Zr₁₈.₈", "nominal_atomic_percent": {"Co": 25.0, "Cu": 18.8, "Nb": 18.8, "Ti": 18.8, "Zr": 18.8}, "how_its_cells_were_made": "The learned potential PET-OMat-S 1.0 cooled 6 melts of about 96 atoms (starting temperature 1700 to 1900 K) at 13 to 15 K/ps, with its pressure corrected to DFT's, to 45% of their starting temperature, and then to 300 K in a few ps. VASP, in r²SCAN at one k-point, with collinear spin from a ferromagnetic start, then relaxed each glass's atoms and volume at 0 K. So fast a quench leaves more disorder than a real glass has, and the composition may really crystallise or unmix.", "cell": "Number 4 of 5. One cell's values scatter about the glass's.", "atoms_in_the_cell": {"Co": 24, "Cu": 18, "Nb": 18, "Ti": 18, "Zr": 18}, "structure": {"method": "A learned potential's quench, relaxed in r²SCAN by VASP.", "cubic_cell_side_angstrom": 11.45, "positions_angstrom": {"Co": [[7.51, 9.05, 1.45], [8.91, 0.6, 3.36], [5.17, 8.3, 2.88], [6.87, 3.58, 5.1], [0.47, 1.86, 8.81], [5.77, 2.11, 6.96], [7.28, 2.47, 2.91], [4.18, 4.92, 11.07], [0.51, 1.64, 6.05], [9.9, 1.21, 7.5], [10.52, 0.19, 1.19], [2.32, 1.22, 2.72], [11.2, 3.68, 11.14], [11.4, 0.9, 3.45], [3.19, 4.84, 4.39], [2.4, 3.04, 10.35], [0.35, 2.82, 2.11], [9.67, 6.49, 3.59], [9.28, 4.92, 8.34], [4.96, 0.04, 5.0], [5.41, 3.96, 3.0], [7.72, 8.11, 6.34], [6.68, 10.74, 6.92], [8.39, 2.92, 6.91]], "Cu": [[2.79, 8.64, 1.7], [6.54, 10.46, 3.23], [1.65, 5.39, 2.63], [4.58, 4.36, 6.84], [8.08, 10.05, 4.99], [0.8, 7.74, 0.42], [10.89, 8.77, 8.82], [2.9, 9.34, 8.33], [0.76, 9.78, 4.47], [6.21, 6.39, 7.11], [5.67, 0.76, 10.89], [4.25, 10.41, 10.03], [5.4, 6.14, 9.35], [3.27, 4.95, 8.85], [2.99, 9.82, 5.86], [7.6, 2.2, 10.62], [9.06, 7.01, 1.35], [2.54, 0.73, 9.44]], "Nb": [[8.89, 9.97, 7.71], [8.43, 4.86, 11.17], [7.6, 7.71, 3.56], [5.35, 1.2, 2.3], [10.65, 5.01, 1.86], [0.07, 5.84, 4.87], [7.12, 10.01, 9.95], [6.01, 3.68, 0.53], [10.65, 6.15, 10.44], [2.83, 7.42, 4.28], [1.54, 7.09, 9.16], [3.35, 0.36, 0.62], [11.0, 3.72, 6.73], [1.23, 8.1, 6.43], [10.21, 11.41, 5.42], [7.46, 1.05, 8.38], [9.33, 2.53, 1.26], [5.7, 8.69, 8.39]], "Ti": [[2.02, 5.3, 6.52], [2.48, 2.53, 7.36], [0.39, 7.66, 2.83], [1.77, 5.26, 0.0], [3.79, 10.33, 3.32], [5.28, 9.78, 0.95], [9.96, 8.3, 5.55], [4.5, 2.6, 9.57], [2.1, 0.5, 4.89], [1.34, 3.28, 4.3], [10.83, 6.48, 7.55], [0.82, 4.3, 8.99], [1.08, 10.64, 2.03], [0.86, 1.51, 0.1], [7.2, 1.08, 5.1], [7.67, 4.88, 2.64], [9.69, 3.02, 9.37], [3.77, 7.12, 7.32]], "Zr": [[4.33, 2.52, 4.75], [1.35, 10.02, 10.62], [8.48, 5.53, 5.78], [3.66, 7.79, 10.7], [9.99, 0.25, 10.02], [9.74, 9.68, 2.83], [5.41, 8.93, 5.39], [6.66, 7.18, 0.02], [0.72, 10.95, 7.59], [6.8, 4.09, 8.46], [9.62, 8.98, 11.2], [9.62, 2.93, 4.28], [4.38, 0.07, 7.56], [5.45, 5.85, 4.69], [7.8, 0.07, 0.95], [4.27, 6.1, 1.91], [3.13, 3.25, 1.59], [8.23, 7.2, 8.8]]}}, "density": {"method": "The volume that VASP's r²SCAN gave after the learned potential's quench.", "known_error": "Against 31 measured amorphous metals it was 3% high on average, and its root-mean-square error in a change was 9%.", "g_per_cm3": 7.45}}